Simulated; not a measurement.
{"formula": "Ca2SiO4", "space_group": "C2/c", "property": "refractive index and optical absorption", "method": {"name": "r²SCAN by independent particles, moved to HSE06's gap, without excitons, local fields, phonons or spin–orbit coupling", "program": "dft", "known_error": "In our tests on 54 crystals with direct gaps over 1.2 eV, it missed the refractive index measured below the gap by 3% on average, while Abbe numbers were about a quarter too high, and absorption near the edge was often only half the measured."}, "notes": ["The remaining notes are on the crystal's structure and ground state.", "The gap in r²SCAN is typically 20 to 30% too narrow, by our tests."], "structure": {"cell": {"a": 16.389, "b": 5.401, "c": 9.981, "beta": 124.71}, "sites": [["Ca", "4c", 0.25, 0.25, 0], ["Ca", "4e", 0, 0.6378, 0.25], ["Ca", "8f", 0.1638, 0.2349, 0.5924], ["Si", "8f", 0.1066, 0.2107, 0.2099], ["O", "8f", 0.0053, 0.306, 0.4068], ["O", "8f", 0.1159, 0.0781, 0.767], ["O", "8f", 0.1677, 0.3934, 0.3704], ["O", "8f", 0.1706, 0.2228, 0.1279]], "relaxed_in": "r²SCAN", "starting_structure": "a calculated one from the Alexandria database"}, "values": {"refractive_index_at_long_wavelengths": 1.7, "electronic_permittivity": 2.9, "refractive_index_at_589_nm": 1.72, "refractive_index_at_589_nm_by_polarisation": {"at 7° from c": 1.71, "along b": 1.72, "nearly perpendicular to the bc plane": 1.73}, "birefringence_at_long_wavelengths": 0.018, "birefringence_at_589_nm": 0.019, "abbe_number": 57, "onset_of_direct_absorption_at_1_per_μm_eV": 6.75, "onset_above_band_gap_eV": 0.75, "onset_of_direct_absorption_at_10_per_μm_eV": 7.39, "direct_absorption_at_589_nm_per_μm": 0, "efficiency_of_an_ideal_solar_cell_0.5_μm_thick_by_direct_absorption_percent": 0.0}, "measured": ["Measured on Ca2SiO4 (β (larnite), P21/c): refractive index 1.715 (at 589 nm).", "Measured on Ca2SiO4 (phase not stated): refractive index 1.724 (at 589 nm, in the basal plane, uniaxial positive form).", "Measured on Ca2SiO4 (α, P63/mmc): refractive index 1.702 (at 589 nm, in the basal plane).", "Measured on Ca2SiO4 (larnite): refractive index 1.715 (at 589 nm, single tabulated value).", "Measured on Ca2SiO4 (larnite, P21/c): size of the birefringence 0.023 (at 589 nm).", "Measured on Ca2SiO4 (β, P21/c): size of the birefringence 0.016."], "ground_state": {"method": "r²SCAN", "program": "dft", "energy_above_hull_meV_per_atom": 57, "magnetic_order": "none"}, "notes_on_the_results": {"notes": ["Every transition is moved up by 0.99 eV, which makes the least direct gap 6.00 eV, as in HSE06. That is also its band gap.", "The transition across r²SCAN's least direct gap, at Γ, is weak: its Kane energy 2|p|²/m is 0.36 eV, as a mean over polarisations. The first transition at that point whose mean Kane energy is 1 eV or more lies 1.09 eV higher.", "Direct absorption that is under 1 per μm, but can still matter in a thick piece, begins at the least direct gap of 6.00 eV.", "Some polarisation reaches 1 per μm at 6.16 eV, and at 7.04 eV all of them do, a spread of 0.88 eV. The first polarisation lies at 15° from c and the last nearly perpendicular to the bc plane, 82° apart.", "Up to 13 eV, the mean ε₂, smoothed by 0.1 eV, has a peak of 3.9 at 9.3 eV.", "The onsets share the error of HSE06's gap. In our tests on crystals other than halides to which it gave 4 to 6 eV, HSE06 missed 14 measured band gaps by 0.4 eV on average, nearly always too narrow, and 28 edges of absorption by as much, either way.", "The remaining notes are on the crystal's structure and ground state.", "The crystal lies 57 meV per atom above another structure of this formula, a measured one (COD 9014595) in space group Pnma."]}, "run_times": {"this_property": ["HSE06 single point with band energies (28 atoms, 24 k-points, bands at 3 k-points): 22 s on 16 vCPUs (AMD EPYC).", "r²SCAN single point with independent-particle optics (28 atoms, 45 k-points, 216 bands, k·p interpolation between the k-points): 2.1 min on 4 vCPUs (AMD EPYC).", "r²SCAN single point with independent-particle optics (28 atoms, 45 k-points, 1 k-point for the optics, 92 empty bands): 31 s on 4 vCPUs (AMD EPYC).", "Together these used 16 vCPU-minutes."]}}